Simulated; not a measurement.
{"formula": "RbGaCl3", "space_group": "P2_1/c", "property": "refractive index and optical absorption", "method": {"name": "r²SCAN+rVV10 by independent particles, moved to HSE06's gap, without excitons, local fields, phonons or spin–orbit coupling", "program": "dft", "known_error": "In our tests on 54 crystals with direct gaps over 1.2 eV, it missed the refractive index measured below the gap by 3% on average, while Abbe numbers were about a quarter too high, and absorption near the edge was often only half the measured."}, "notes": ["The onsets rest on HSE06's gap, which is too narrow in such halides, and leave out excitons, which lower a real edge and so take back part of that error. In our tests on five, that gap lay from 1.5 eV under the measured edge of absorption to 0.3 above it.", "Coordinates of k are in the reciprocal axes of the conventional cell.", "The remaining notes are on the crystal's structure and ground state.", "The gap of a halide in r²SCAN+rVV10 is typically 25 to 35% too narrow, by our tests."], "caution": "The crystal's structure or ground state is in some doubt; see the notes after the results.", "values": {"refractive_index_at_long_wavelengths": 1.68, "electronic_permittivity": 2.82, "refractive_index_at_589_nm": 1.71, "birefringence_at_long_wavelengths": 0.01, "birefringence_at_589_nm": 0.009, "abbe_number": 33, "onset_of_direct_absorption_at_1_per_μm_eV": 5.33, "onset_above_band_gap_eV": 0.03, "onset_of_direct_absorption_at_10_per_μm_eV": 5.34, "direct_absorption_at_589_nm_per_μm": 0, "efficiency_of_an_ideal_solar_cell_0.5_μm_thick_by_direct_absorption_percent": 0.0}, "structure": {"cell": {"a": 7.102, "b": 8.535, "c": 12.013, "beta": 122.09}, "sites": [["Rb", "4e", 0.1917, 0.1328, 0.2458], ["Ga", "4e", 0.1344, 0.5976, 0.0633], ["Cl", "4e", 0.0361, 0.185, 0.9256], ["Cl", "4e", 0.319, 0.6831, 0.9719], ["Cl", "4e", 0.3763, 0.5226, 0.2689]], "relaxed_in": "r²SCAN+rVV10", "starting_structure": "a calculated one from the Open Quantum Materials Database"}, "ground_state": {"method": "r²SCAN+rVV10", "program": "dft", "energy_above_hull_meV_per_atom": 12, "magnetic_order": "none"}, "notes_on_the_results": {"notes": ["Every transition is moved up by 0.71 eV, which makes the least direct gap 5.33 eV, as in HSE06. The band gap in HSE06 is 5.30 eV, and without phonons nothing is absorbed between the two.", "The transition across r²SCAN+rVV10's least direct gap, at a point near k = (0.06, 0.29, 0.24), is weak: its Kane energy 2|p|²/m is 0.67 eV, as a mean over polarisations. The first transition at that point whose mean Kane energy is 1 eV or more lies 0.09 eV higher. But absorption is strong just above that gap, so the transition across the least direct gap doesn't describe the edge.", "The polarisations' onsets lie close together: their spread, from where one reaches 1 per μm to where all do, is 0.01 eV.", "Up to 12 eV, the mean ε₂, smoothed by 0.1 eV, has 7 peaks, of which the lowest in energy and the most prominent are 3.1 at 5.5 eV, 2.4 at 6.2 eV, 4.5 at 8.4 eV and 4.5 at 10.2 eV.", "The remaining notes are on the crystal's structure and ground state.", "The crystal lies 12 meV per atom above another structure of this formula, one built by analogy with a form of RbBeCl₃, in space group P-1."]}, "run_times": {"this_property": ["HSE06 single point with band energies (20 atoms, 12 k-points, bands at 7 k-points): 33 s on 16 vCPUs (AMD EPYC).", "r²SCAN+rVV10 single point with independent-particle optics (20 atoms, 36 k-points, 194 bands, k·p interpolation between the k-points): 77 s on 16 vCPUs (Intel Xeon).", "r²SCAN+rVV10 single point with independent-particle optics (20 atoms, 36 k-points, 1 k-point for the optics, 59 empty bands): 23 s on 16 vCPUs (AMD EPYC).", "Together these used 35 vCPU-minutes."]}}